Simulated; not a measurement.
{"formula": "Ca4Bi2O", "space_group": "I4/mmm", "property": "shifts of the vibrations at Γ with pressure", "method": {"name": "harmonic modes at Γ, from force constants by displacements in r²SCAN+rVV10, in cells with 2% less and more volume, with the shape and atoms relaxed", "program": "The DFT code, with our own scripts for the modes and their slopes", "known_error": "In our tests on 14 insulators without moments, half of 62 measured slopes, all under 10 cm⁻¹ per GPa, were met within 0.4, and nine in ten within 1.1."}, "notes": ["A Grüneisen parameter is −d ln ν/d ln V, and a slope is that times the frequency over the bulk modulus, both at zero pressure and 0 K.", "In our tests, two codes' Grüneisen parameters differed by up to 0.15 for lines above 170 cm⁻¹, and mostly by up to 0.4 for those from 90 to 150, and none under 90 was compared. For a line near 90 cm⁻¹ that pressure softens fast, they were −5.9 and −4.4.", "Polar modes are taken at their transverse frequencies.", "The vibrations are calculated without spin–orbit coupling, which can shift them with such heavy atoms.", "The remaining notes are on the crystal's structure and ground state.", "Without spin–orbit coupling, the gap in r²SCAN+rVV10 of a compound of Pb, Bi or Po can be far wider than the real one, as it is in PbTe and Bi₂Te₃.", "With spin–orbit coupling a gap in r²SCAN+rVV10 is usually too narrow, so it needn't be nearer the real one than the gap without."], "structure": {"cell": {"a": 4.714, "c": 16.432}, "sites": [["Ca", "4c", 0, 0.5, 0], ["Ca", "4e", 0, 0, 0.1632], ["Bi", "4e", 0, 0, 0.3594], ["O", "2a", 0, 0, 0]], "relaxed_in": "r²SCAN+rVV10", "starting_structure": "a calculated one from the Open Quantum Materials Database"}, "values": {"highest_mode_slope_cm-1_per_GPa": 14.8, "highest_mode_gruneisen_parameter": 2.31, "least_gruneisen_parameter_of_modes_from_50_cm-1": 0.37, "modes": [{"frequency_cm-1": 63, "symmetry": "Eg", "allowed_in": "Raman", "gruneisen_parameter": 0.7, "slope_cm-1_per_GPa": 0.8, "kinetic_energy_and_motion": "Bi 93%"}, {"frequency_cm-1": 71, "symmetry": "A2u", "allowed_in": "infrared", "gruneisen_parameter": 14.7, "slope_cm-1_per_GPa": 20.4, "kinetic_energy_and_motion": "Ca 55%, O 44%; stretches Ca–O"}, {"frequency_cm-1": 92, "symmetry": "A1g", "allowed_in": "Raman", "gruneisen_parameter": 1.0, "slope_cm-1_per_GPa": 1.9, "kinetic_energy_and_motion": "Bi 98%"}, {"frequency_cm-1": 124, "symmetry": "Eu", "allowed_in": "infrared", "gruneisen_parameter": 1.6, "slope_cm-1_per_GPa": 3.9, "kinetic_energy_and_motion": "Ca 66%, Bi 29%"}, {"frequency_cm-1": 145, "symmetry": "A2u", "allowed_in": "infrared", "gruneisen_parameter": 1.8, "slope_cm-1_per_GPa": 5.1, "kinetic_energy_and_motion": "Ca 58%, Bi 29%"}, {"frequency_cm-1": 148, "symmetry": "Eu", "allowed_in": "infrared", "gruneisen_parameter": 1.3, "slope_cm-1_per_GPa": 3.8, "kinetic_energy_and_motion": "Ca 99%"}, {"frequency_cm-1": 150, "symmetry": "Eg", "allowed_in": "Raman", "gruneisen_parameter": 1.8, "slope_cm-1_per_GPa": 5.2, "kinetic_energy_and_motion": "Ca 93%"}, {"frequency_cm-1": 162, "symmetry": "B2u", "allowed_in": "neither Raman nor infrared", "gruneisen_parameter": 0.9, "slope_cm-1_per_GPa": 2.8, "kinetic_energy_and_motion": "Ca 100%"}, {"frequency_cm-1": 163, "symmetry": "A1g", "allowed_in": "Raman", "gruneisen_parameter": 2.5, "slope_cm-1_per_GPa": 7.8, "kinetic_energy_and_motion": "Ca 98%"}, {"frequency_cm-1": 246, "symmetry": "Eu", "allowed_in": "infrared", "gruneisen_parameter": 0.79, "slope_cm-1_per_GPa": 3.8, "kinetic_energy_and_motion": "Ca 96%"}, {"frequency_cm-1": 303, "symmetry": "A2u", "allowed_in": "infrared", "gruneisen_parameter": 0.37, "slope_cm-1_per_GPa": 2.2, "kinetic_energy_and_motion": "Ca 60%, O 40%"}, {"frequency_cm-1": 328, "symmetry": "Eu", "allowed_in": "infrared", "gruneisen_parameter": 2.31, "slope_cm-1_per_GPa": 14.8, "kinetic_energy_and_motion": "O 88%; stretches Ca–O"}], "bulk_modulus_GPa": 51, "percent_change_of_axes_for_1_percent_of_volume": {"a": 0.31, "c": 0.38}}, "ground_state": {"method": "r²SCAN+rVV10", "program": "dft", "energy_above_hull_meV_per_atom": 0, "magnetic_order": "none"}, "notes_on_the_results": {"notes": ["A separate calculation of its harmonic spectrum, by frozen waves, found no imaginary mode at its own wavevectors.", "The remaining notes are on the crystal's structure and ground state.", "The crystal's relaxation began in space group I4mm with 7 atoms in the primitive cell, and ended within 0.03 Å of the higher symmetry of space group I4/mmm."]}, "run_times": {"this_property": ["r²SCAN+rVV10 relaxation in a fixed cell, 5 runs (7 atoms, 243 k-points): from 5 s (1 step) to 13 s (4 steps) on 16 vCPUs, summing to 42 s.", "r²SCAN+rVV10 finite-difference Γ-point phonons with their ground state, 3 runs (7 atoms, 147 k-points): 45 to 57 s each on 16 vCPUs (AMD EPYC), summing to 2.6 min.", "Together these used 53 vCPU-minutes."]}}